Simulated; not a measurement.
{"formula": "TlPmMo2O8", "space_group": "P4/nnc", "property": "relaxed structure and formation energy", "method": {"name": "r²SCAN", "program": "our DFT code", "known_error": "On compounds of trivalent lanthanides with 4f in the core in our tests, it missed measured volumes by 1.5% and five formation enthalpies by 0.1 eV per atom on average. Its competing phases and elements may have used any of our builds. Put on one zero, their energies agreed within 0.13 meV per atom in nine of ten, but about one magnetic run in fifty ended in another state."}, "notes": ["A learned potential took the relaxation's first steps, and DFT finished it. No distortion of lower symmetry was looked for, except any that an order of spins or orbitals brings, so the crystal may be unstable against one.", "The values with spin–orbit coupling rest on a further run, with no atom moved. All the others leave it out. In our tests on six compounds, our DFT code and VASP differed by 0.01 eV per atom on average in the coupling's effect on the formation energy.", "The hull is built from a list of measured and predicted phases of these elements, in the same method. Most of those were relaxed by a learned potential and then loosely by DFT, which in a few left the potential's cell as it was.", "The density takes Pm's mass number as 145.", "Through its 8 O, Tl shares edges with 4 Pm, and corners with 8 Mo. Through its 8 O, Pm shares edges with 4 Tl, and corners with 8 Mo. Through its 4 O, Mo shares corners with 4 Tl and 4 Pm.", "Our list of phases has no other structure of this formula, so none was compared.", "Pm is calculated as trivalent, with its 4f electrons held in the core, so their moment and levels are left out. Its PAW file is pslibrary's, regenerated with an added f projector that was set by agreement with VASP.", "Holding 4f in the core leaves false steps in formation energy from one lanthanide to the next. In our tests against measurement, and relative to La₂O₃, the sesquioxides in plain r²SCAN are bound too weakly by 0.4 eV for each Pr, 0.25 for Nd and 0.1 for Sm, and too strongly by up to 0.1 for Tb to Er and 0.2 for Tm. Gd's and Lu's, with 4f in the valence, are 0.15 and 0.2 too weak on that scale. The steps are smaller in alloys. The energy above the hull mostly cancels these steps. A frozen 4f shell overstates the lanthanides' contraction. In our r²SCAN tests against measured cells, insulators' volumes were typically 2% too large with Pr or Nd and 1 to 2% too small with Dy to Tm, against 0.5% too large with Y, La or Lu.", "Promethium has no stable isotope, so this crystal is radioactive.", "The gap in r²SCAN is usually too narrow, but the 4f levels that are left out, above all Pr's and Tb's, can really lie inside a wide gap, and make the real one narrower still.", "Its values with spin–orbit coupling are our DFT code's without it, plus the changes that VASP finds in r²SCAN, since our DFT code can't add it with our PAW files that hold 4f electrons in the core."], "structure": {"origin_choice": 2, "cell": {"a": 6.273, "c": 9.533}, "sites": [["Tl", "2a", 0.25, 0.25, 0.25], ["Pm", "2b", 0.25, 0.25, 0.75], ["Mo", "4d", 0.25, 0.75, 0], ["O", "16k", 0.0554, 0.6351, 0.1112]], "relaxed_in": "r²SCAN", "before_relaxation": {"source": "a guess, made by putting other elements into another crystal's structure, and relaxing or resizing it with learned potentials", "space_group": "P4/nnc", "origin_choice": 2, "cell": {"a": 6.337, "c": 9.577}, "sites": [["Tl", "2a", 0.25, 0.25, 0.25], ["Pm", "2b", 0.25, 0.25, 0.75], ["Mo", "4d", 0.25, 0.75, 0], ["O", "16k", 0.0534, 0.6443, 0.1099]]}}, "values": {"formation_energy_eV_per_atom": -2.435, "energy_above_hull_meV_per_atom": 0, "band_gap_eV": 3.78, "gap_is_direct": false, "least_direct_gap_eV": 3.8, "density_g_per_cm3": 5.92, "volume_Å3_per_atom": 15.63, "magnetic_order_without_4f_moments": "none", "formation_energy_with_spin_orbit_eV_per_atom": -2.419, "band_gap_with_spin_orbit_eV": 3.73, "least_direct_gap_with_spin_orbit_eV": 3.75, "dimensions_of_bonding": 3, "is_polar": false, "nearest_neighbours_Å": {"Mo–O": 1.77, "Pm–O": 2.44, "Tl–O": 3.01}, "neighbours": {"Tl": "8 O at 3.01 Å", "Pm": "8 O at 2.44 Å [PmO₈ square antiprism]", "Mo": "4 O at 1.77 Å [MoO₄ tetrahedron]", "O": "1 Mo at 1.77 Å, 1 Pm at 2.44 Å and 1 Tl at 3.01 Å"}, "shortest_distances_of_other_pairs_Å": {"Tl–Mo": 3.94, "Pm–Mo": 3.94}, "lowest_mixture_of_other_formulas": [{"formula": "Pm2Mo3O12", "space_group": "C2/c", "share_of_atoms": 0.708, "formation_energy_eV_per_atom": -2.716, "structure_is_by_analogy": true}, {"formula": "Tl2MoO4", "space_group": "C2", "share_of_atoms": 0.292, "formation_energy_eV_per_atom": -1.676, "structure_is_from": "the Materials Project"}], "energy_above_that_mixture_meV_per_atom": -22}, "notes_on_the_results": {"notes": ["The formation energy is relative to hcp Tl, double hcp Pm, bcc Mo and O₂ molecules.", "The relaxed crystal is itself among the listed phases, one built by analogy with a form of TlNdMo₂O₈.", "No moments survive from a start with parallel spins.", "The band gap is indirect, from A to a point near k = (0.5, 0.5, 0.25). At their nearest, the two edges' k-points lie 0.16 Å⁻¹ apart. The least direct gap lies at a point near k = (0.5, 0.5, 0.28). Here k is in the reciprocal axes of the conventional cell.", "In VASP's r²SCAN, the gap with spin–orbit coupling is 3.73 eV, against 3.78 eV without it."]}, "run_times": {"relaxation_and_ground_state": ["The learned potential PET-OMat, first guess at the structure, which DFT may not use (24 atoms): 11 s on 4 vCPUs (AMD EPYC).", "Our DFT code, r²SCAN single point (24 atoms, 36 k-points, spin-polarised): 19 s on 4 vCPUs (Intel Xeon).", "Our DFT code, r²SCAN relaxation, 2 runs (24 atoms): 13 s (100 k-points, 2 steps) and 15 s (36 k-points, 7 steps) on 16 vCPUs (Intel Xeon).", "Our DFT code, r²SCAN single point with band energies (24 atoms, 36 k-points, bands at 43 k-points): 18 s on 16 vCPUs (Intel Xeon).", "Our DFT code, r²SCAN single point with band energies (24 atoms, 36 k-points, bands at 15 k-points): 15 s on 4 vCPUs (Intel Xeon)."]}}